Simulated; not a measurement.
{"formula": "KCoTiS3", "space_group": "P2_1/m", "property": "relaxed structure and formation energy", "method": {"name": "r²SCAN", "program": "dft", "known_error": "On compounds other than oxides and halides in our tests, it missed measured formation enthalpies by 0.06 eV per atom and volumes by 1.6% on average. Its competing phases and elements may have used any of our builds. Put on one zero, their energies agreed within 0.13 meV per atom in nine of ten, but about one magnetic run in fifty ended in another state."}, "notes": ["A learned potential took the relaxation's first steps, and DFT finished it. No distortion of lower symmetry was looked for, except any that an order of spins or orbitals brings, so the crystal may be unstable against one.", "The hull is built from a list of measured and predicted phases of these elements, in the same method. Most of those were relaxed by a learned potential and then loosely by DFT, which in a few left the potential's cell as it was.", "In our tests the cohesive energies of 22 transition metals missed by 0.4 eV per atom on average, and a compound carries its elements' errors in proportion.", "A label such as S1 counts that element's sites, in the structure's order.", "Our list of phases has no other structure of this formula, so none was compared.", "r²SCAN's large moments can open a gap in a chalcogenide or pnictide of Fe, Co or Ni that is really a metal, as FeSe is, though a real gap may also be over twice as wide.", "r²SCAN can choose the wrong magnetic order, or give one to a crystal that really has none."], "values": {"formation_energy_eV_per_atom": -1.29, "energy_above_hull_meV_per_atom": 0, "cohesive_energy_eV_per_atom": 4.48, "band_gap_eV": 0.37, "gap_is_direct": false, "least_direct_gap_eV": 0.48, "density_g_per_cm3": 3.24, "volume_Å3_per_atom": 20.65, "magnetic_order": "antiferromagnetic", "kind_of_order_is_decided_in_this_method": true, "net_moment_μB_per_formula_unit": 0.0, "dimensions_of_bonding": 3, "is_polar": false, "nearest_neighbours_Å": {"Co–S": 2.23, "Ti–S": 2.42, "K–S": 3.12}, "neighbours": {"K": "7 S (2 at 3.12, 3 at 3.24 and 2 at 3.32 Å)", "Co": "4 S (1 at 2.23, 2 at 2.30 and 1 at 2.33 Å), 2 Co at 2.62 Å and 2 Ti at 2.85 Å [CoS₄ tetrahedron, angles 102 to 111°]", "Ti": "6 S at 2.42 to 2.52 Å and 2 Co at 2.85 Å [TiS₆ octahedron, angles 82 to 99°]", "S1": "1 Co at 2.23 Å, 2 Ti at 2.46 Å and 3 K at 3.24 Å", "S2": "3 Ti (2 at 2.48 and 1 at 2.52 Å) and 2 K at 3.12 Å", "S3": "3 Co (2 at 2.30 and 1 at 2.33 Å), 1 Ti at 2.42 Å and 2 K at 3.32 Å"}, "shortest_distances_of_other_pairs_Å": {"K–K": 3.57, "Ti–Ti": 3.57, "K–Co": 3.75}, "lowest_mixture_of_other_formulas": [{"formula": "KTi2S4", "space_group": "Pmmn", "share_of_atoms": 0.389, "formation_energy_eV_per_atom": -1.649, "structure_is_by_analogy": true}, {"formula": "K2TiS3", "space_group": "C2/c", "share_of_atoms": 0.333, "formation_energy_eV_per_atom": -1.598, "structure_is_from": "the Materials Project"}, {"formula": "CoS", "space_group": "F-43m", "share_of_atoms": 0.222, "formation_energy_eV_per_atom": -0.51, "structure_is_from": "our own calculations"}, {"formula": "Co", "share_of_atoms": 0.056}], "energy_above_that_mixture_meV_per_atom": -3}, "structure": {"cell": {"a": 8.294, "b": 3.568, "c": 9.106, "beta": 113.16}, "sites": [["K", "2e", 0.2325, 0.25, 0.2504], ["Co", "2e", 0.0788, 0.25, 0.61], ["Ti", "2e", 0.6876, 0.25, 0.16], ["S", "2e", 0.1213, 0.25, 0.867], ["S", "2e", 0.528, 0.25, 0.8606], ["S", "2e", 0.7802, 0.25, 0.4473]], "relaxed_in": "r²SCAN", "before_relaxation": {"source": "a calculated one from the Alexandria database", "space_group": "P2_1/m", "cell": {"a": 8.404, "b": 3.535, "c": 9.107, "beta": 114.11}, "sites": [["K", "2e", 0.2233, 0.25, 0.2451], ["Co", "2e", 0.087, 0.25, 0.6033], ["Ti", "2e", 0.6863, 0.25, 0.1611], ["S", "2e", 0.1245, 0.25, 0.8611], ["S", "2e", 0.5296, 0.25, 0.8577], ["S", "2e", 0.7943, 0.25, 0.4576]]}}, "notes_on_the_results": {"notes": ["Through its 4 S, Co shares edges with 2 Co and 2 Ti, and corners with 2 Co (Co–S–Co 102°) and 1 Ti. Through its 6 S, Ti shares edges with 2 Co and 4 Ti, and a corner with 1 Co. That count leaves out K.", "The formation energy is relative to bcc K, ferromagnetic fcc Co (lower in r²SCAN than its usual form), ω-Ti (lower in r²SCAN than its usual form) and orthorhombic S₈.", "The relaxed crystal is itself among the listed phases, one from OQMD.", "Against the structure on which the magnetic orders were first compared, the lowest one's relaxation shifts atoms by up to 0.09 Å.", "The band gap is indirect, from a point near k = (0.06, 0.08, −0.07) to the zone-boundary point k = (0, 0, 0.5). The least direct gap lies at a point near k = (0.1, 0, 0.23). Here k is in the reciprocal axes of the conventional cell."]}, "run_times": {"relaxation_and_ground_state": ["The learned potential PET-OMat, first guess at the structure, which DFT may not use (12 atoms): 10 s on 4 vCPUs (AMD EPYC).", "r²SCAN single point, 2 runs (12 atoms): 25 s (40 k-points, spin-polarised) and 28 s (192 k-points, light settings) on 4 vCPUs (Intel Xeon).", "r²SCAN single point, 16 runs (spin-polarised): from 14 s (12 atoms, 200 k-points, light settings) to 2.8 min (48 atoms, 60 k-points, light settings) on 16 vCPUs (Intel Xeon), summing to 12 min.", "r²SCAN relaxation, 4 runs: from 22 s (12 atoms, 72 k-points, spin-polarised, 6 steps) to 86 s (48 atoms, 3×3×3 k-mesh, spin-polarised, 6 steps) on 16 vCPUs (Intel Xeon), summing to 3.0 min.", "r²SCAN single point with band energies, 3 runs (12 atoms, 168 k-points, spin-polarised): from 11 s (bands at 22 k-points) to 59 s (bands at 165 k-points) on 16 vCPUs, summing to 98 s.", "Together these used 4.6 vCPU-hours."]}}